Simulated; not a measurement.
{"formula": "FeIr", "space_group": "Cm", "property": "electric field gradients and quadrupole couplings", "method": {"name": "r²SCAN", "program": "dft", "known_error": "These runs use the DFT code's usual PAW data, as the ground state did."}, "notes": ["The gradients are for atoms at rest. Vzz is the tensor's principal value of largest size. A coupling is the size of eQVzz/h, for the isotope's tabulated quadrupole moment Q (Stone, IAEA, INDC(NDS)-0833, 2021). A site's number counts its element's sites in the structure's order.", "Spin–orbit coupling is left out, which can move the gradients at and beside Ir. In our tests it moved some heavy elements' by next to nothing, and Bi's in Bi₂Se₃ by over half.", "The gradients are those of the magnetic state, whose order, uneven filling of the orbitals or slight distortion can give a site a gradient or an asymmetry that the structure's symmetry forbids. Where it makes a site's atoms differ, the largest is given. An NQR line leaves out the hyperfine field of that order, which would split it.", "The remaining notes are on the crystal's structure and ground state.", "r²SCAN puts the magnetic metals Cr, Fe and Co too low in energy beside many of their compounds, so one that has been made can seem unstable, most of all where that element is among its competing phases.", "r²SCAN can give a metal moments that are too large, or that the real one lacks, and can choose the wrong order."], "caution": "Some of these results are doubtful; see the notes after them.", "values": {"sites": {"Fe1": {"Vzz_1e21_V_per_m2": -2.75, "asymmetry": 0.77}, "Fe2": {"Vzz_1e21_V_per_m2": 3.09, "asymmetry": 0.88}, "Fe3": {"Vzz_1e21_V_per_m2": -1.24, "asymmetry": 0.29}, "Ir1": {"Vzz_1e21_V_per_m2": 3.74, "asymmetry": 0.68, "Vzz_axis": "at 56° to its shortest bond (to Fe)", "isotope": "191Ir", "quadrupole_coupling_size_MHz": 73.7, "highest_NQR_line_MHz": 39.6}, "Ir2": {"Vzz_1e21_V_per_m2": -5.13, "asymmetry": 0.95, "Vzz_axis": "along b (towards a neighbouring Ir)", "isotope": "191Ir", "quadrupole_coupling_size_MHz": 101, "highest_NQR_line_MHz": 57.8}, "Ir3": {"Vzz_1e21_V_per_m2": -7.52, "asymmetry": 0.64, "Vzz_axis": "along b (towards a neighbouring Ir)", "isotope": "191Ir", "quadrupole_coupling_size_MHz": 148, "highest_NQR_line_MHz": 79.0}}}, "structure": {"cell": {"a": 9.568, "b": 2.726, "c": 6.351, "beta": 105.94}, "sites": [["Fe", "2a", 0, 0, 0], ["Fe", "2a", 0.0582, 0, 0.6117], ["Fe", "2a", 0.378, 0, 0.2781], ["Ir", "2a", 0.3398, 0, 0.6686], ["Ir", "2a", 0.6525, 0, 0.3316], ["Ir", "2a", 0.7187, 0, 0.9423]], "relaxed_in": "r²SCAN", "starting_structure": "a calculated one from the Alexandria database"}, "ground_state": {"method": "r²SCAN", "program": "dft", "energy_above_hull_meV_per_atom": 109, "magnetic_order": "antiferromagnetic"}, "notes_on_the_results": {"notes": ["By Löwdin's projections in the DFT code, Ir1's d orbitals hold 8.01 electrons, and dxy + dx²−y² − (dxz + dyz)/2 − dz² is −0.08, with z along the axis of Vzz; Ir2's d orbitals hold 8.04 electrons, and dxy + dx²−y² − (dxz + dyz)/2 − dz² is +0.03, with z along the axis of Vzz; Ir3's d orbitals hold 8.04 electrons, and dxy + dx²−y² − (dxz + dyz)/2 − dz² is +0.04, with z along the axis of Vzz. These counts move charge from anions to cations, so they compare only between sites with like neighbours, and to about 0.03 electron. A positive imbalance makes Vzz more positive, but uneven p orbitals, which aren't counted, often outweigh it.", "The gradient at Ir1, Ir2 and Ir3 is less sure than the known error says.", "At Fe1, Fe2 and Fe3, a coarser mesh of k-points may change the gradient by up to a quarter, or by 0.04 × 10²¹ V/m² where it is small.", "Where the asymmetry is near 1, Vzz's sign and axis say little.", "The remaining notes are on the crystal's structure and ground state.", "The crystal lies 109 meV per atom above another structure of this formula, one built by analogy with a form of FeRh, in space group Pm-3m.", "Against the structure on which the magnetic orders were first compared, the lowest one's relaxation strains the crystal by up to 2.7% and shifts atoms by up to 0.11 Å."]}, "run_times": {"this_property": ["r²SCAN single point with electric field gradients (12 atoms, 1,225 k-points, spin-polarised): 2.0 min on 16 vCPUs (Intel Xeon).", "r²SCAN single point with electric field gradients on a coarser k-mesh as a check (12 atoms, 576 k-points, spin-polarised): 1.8 min on 16 vCPUs (Intel Xeon).", "r²SCAN single point (12 atoms, 576 k-points, spin-polarised): 59 s on 16 vCPUs (AMD EPYC).", "Together these used 76 vCPU-minutes."]}}